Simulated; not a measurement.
{"formula": "WMo3", "space_group": "P2/m", "property": "shifts of the vibrations at Γ with pressure", "method": {"name": "harmonic modes at Γ, from force constants by perturbation theory in r²SCAN, in cells with 2% less and more volume, with the shape and atoms relaxed", "program": "The DFT code, with our own scripts for the modes and their slopes", "known_error": "In our only test on a metal, Sb, the slope was nearly twice the measured one, while in 14 insulators without moments, half of 62 measured slopes, all under 10 cm⁻¹ per GPa, were met within 0.4."}, "notes": ["A Grüneisen parameter is −d ln ν/d ln V, and a slope is that times the frequency over the bulk modulus, both at zero pressure and 0 K.", "In our tests, two codes' Grüneisen parameters differed by up to 0.15 for lines above 170 cm⁻¹, and mostly by up to 0.4 for those from 90 to 150, and none under 90 was compared. For a line near 90 cm⁻¹ that pressure softens fast, they were −5.9 and −4.4.", "In our tests on 20 non-magnetic metals in r²SCAN, 1.5 times the k-points along each axis changed the highest line's Grüneisen parameter by 3% or less in 18, and by 10 and 14% in the other two.", "The cell's angles change too, so the axes' changes needn't add up to the volume's.", "The k-points can move a metal's low modes far: in our tests a denser mesh raised one by half in one metal, and made a large imaginary one real in another.", "The values leave out spin–orbit coupling."], "caution": "Some of these results are doubtful; see the notes after them.", "structure": {"cell": {"a": 2.733, "b": 4.462, "c": 5.234, "beta": 100.05}, "sites": [["W", "1a", 0, 0, 0], ["Mo", "1g", 0.5, 0, 0.5], ["Mo", "2n", 0.2522, 0.5, 0.7503]], "relaxed_in": "r²SCAN", "starting_structure": "a calculated one from the Alexandria database"}, "values": {"highest_mode_slope_cm-1_per_GPa": 2.0, "highest_mode_gruneisen_parameter": 2.16, "least_gruneisen_parameter_of_modes_from_50_cm-1": 0.94, "modes": [{"frequency_cm-1": 143, "symmetry": "Bu", "allowed_in": "infrared", "gruneisen_parameter": 2.3, "slope_cm-1_per_GPa": 1.2, "kinetic_energy_and_motion": "Mo 64%, W 36%"}, {"frequency_cm-1": 164, "symmetry": "Bu", "allowed_in": "infrared", "gruneisen_parameter": 1.2, "slope_cm-1_per_GPa": 0.7, "kinetic_energy_and_motion": "W 56%, Mo 44%"}, {"frequency_cm-1": 179, "symmetry": "Au", "allowed_in": "infrared", "gruneisen_parameter": 1.63, "slope_cm-1_per_GPa": 1.0, "kinetic_energy_and_motion": "W 53%, Mo 47%"}, {"frequency_cm-1": 197, "symmetry": "Ag", "allowed_in": "Raman", "gruneisen_parameter": 1.32, "slope_cm-1_per_GPa": 0.9, "kinetic_energy_and_motion": "Mo 100%"}, {"frequency_cm-1": 202, "symmetry": "Bu", "allowed_in": "infrared", "gruneisen_parameter": 0.94, "slope_cm-1_per_GPa": 0.7, "kinetic_energy_and_motion": "Mo 92%"}, {"frequency_cm-1": 213, "symmetry": "Bg", "allowed_in": "Raman", "gruneisen_parameter": 1.62, "slope_cm-1_per_GPa": 1.2, "kinetic_energy_and_motion": "Mo 100%"}, {"frequency_cm-1": 226, "symmetry": "Bu", "allowed_in": "infrared", "gruneisen_parameter": 2.16, "slope_cm-1_per_GPa": 1.7, "kinetic_energy_and_motion": "Mo 78%, W 22%"}, {"frequency_cm-1": 247, "symmetry": "Ag", "allowed_in": "Raman", "gruneisen_parameter": 2.01, "slope_cm-1_per_GPa": 1.8, "kinetic_energy_and_motion": "Mo 100%"}, {"frequency_cm-1": 264, "symmetry": "Au", "allowed_in": "infrared", "gruneisen_parameter": 2.16, "slope_cm-1_per_GPa": 2.0, "kinetic_energy_and_motion": "Mo 92%"}], "bulk_modulus_GPa": 284, "percent_change_of_axes_for_1_percent_of_volume": {"a": 0.34, "b": 0.33, "c": 0.33}}, "ground_state": {"method": "r²SCAN", "program": "dft", "energy_above_hull_meV_per_atom": 4, "magnetic_order": "none"}, "notes_on_the_results": {"notes": ["If it's really a metal, free electrons largely hide the infrared lines.", "A separate calculation of its harmonic spectrum, by frozen waves, found no imaginary mode at its own wavevectors."]}, "run_times": {"this_property": ["r²SCAN relaxation in a fixed cell, 7 runs (4 atoms, 3,420 k-points): from 17 s (1 step) to 39 s (4 steps) on 16 vCPUs (Intel Xeon), summing to 3.4 min.", "r²SCAN DFPT Γ-point phonons with their ground state, 3 runs (4 atoms, 3,432 k-points): 16 to 20 min each on 16 vCPUs (Intel Xeon), summing to 55 min.", "Together these used 16 vCPU-hours."]}}